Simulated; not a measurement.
{"formula": "K3Na3VBr8", "space_group": "R-3m", "property": "band gap", "method": {"name": "HSE06, without phonons or spin–orbit coupling", "program": "dft", "known_error": "In our tests on 44 magnetic insulators of 3d metals, HSE06 missed the measured gap, mostly an edge of absorption, by 0.7 eV on average, and was usually too wide."}, "notes": ["The least direct gap is taken within one spin.", "Excitations within a partly filled d shell can absorb light far below this gap.", "Coordinates of k are in the reciprocal axes of the conventional cell.", "The remaining notes are on the crystal's structure and ground state.", "r²SCAN+U+rVV10 can choose the wrong magnetic order, or give one to a crystal that really has none."], "caution": "The crystal's structure or ground state is in some doubt; see the notes after the results.", "structure": {"cell": {"a": 8.487, "c": 22.265}, "sites": [["K", "9d", 0.5, 0, 0.5], ["Na", "9e", 0.5, 0, 0], ["V", "3a", 0, 0, 0], ["Br", "6c", 0, 0, 0.2595], ["Br", "18h", 0.1524, 0.8476, 0.0679]], "relaxed_in": "r²SCAN+U+rVV10 (U = 1 eV on V)", "starting_structure": "a calculated one from the Alexandria database"}, "values": {"band_gap_eV": 4.04, "gap_type": "indirect", "valence_top_at": "zone-boundary point k = (0, 0.5, 1)", "conduction_bottom_at": "Γ", "least_direct_gap_eV": 4.1, "least_direct_gap_at": "Γ", "sizes_of_the_largest_moments_within_atomic_spheres_μB": {"V": 2.63}}, "ground_state": {"method": "r²SCAN+U+rVV10", "program": "dft", "energy_above_hull_meV_per_atom": 27, "band_gap_eV": 3.13, "magnetic_order": "ferromagnetic", "kind_of_order_is_decided_in_this_method": false}, "notes_on_the_results": {"notes": ["Both edges belong to the majority spin.", "The remaining notes are on the crystal's structure and ground state.", "The magnetic order is undecided, since the lowest states are too close to rank with confidence. The spins lie 8.5 Å or more apart and hardly couple, so they would be paramagnetic at all but the lowest temperatures.", "The gap depends on the order: in r²SCAN+U+rVV10 and on the same k-points, another state, with opposed spins and no net moment, has a gap that is 0.08 eV wider."]}, "run_times": {"this_property": ["HSE06 single point with band energies (15 atoms, 16 k-points, bands at 2 k-points, spin-polarised): 27 s on 16 vCPUs (AMD EPYC)."]}}